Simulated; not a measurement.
{"formula": "Ba2Ni5Ga4", "space_group": "Fmmm", "property": "relaxed structure and formation energy", "method": {"name": "r²SCAN", "program": "dft", "known_error": "On magnetic metals in our tests, it missed measured formation enthalpies by 0.08 eV per atom and volumes by 2% on average. Its competing phases and elements may have used any of our builds. Put on one zero, their energies agreed within 0.13 meV per atom in nine of ten, but about one magnetic run in fifty ended in another state."}, "notes": ["A learned potential took the relaxation's first steps, and DFT finished it. No distortion of lower symmetry was looked for, except any that an order of spins or orbitals brings, so the crystal may be unstable against one.", "The hull is built from a list of measured and predicted phases of these elements, in the same method. Most of those were relaxed by a learned potential and then loosely by DFT, which in a few left the potential's cell as it was.", "In our tests the cohesive energies of 22 transition metals missed by 0.4 eV per atom on average, and a compound carries its elements' errors in proportion.", "The states at the Fermi level are averaged over about 0.1 eV.", "A label such as Ni1 counts that element's sites, in the structure's order.", "The formation energy is relative to bcc Ba, ferromagnetic fcc Ni and α-Ga.", "Our list of phases has no other structure of this formula, so none was compared."], "caution": "Some of these results are doubtful; see the notes after them.", "values": {"formation_energy_eV_per_atom": -0.311, "energy_above_hull_meV_per_atom": 75, "cohesive_energy_eV_per_atom": 3.83, "band_gap_eV": 0.0, "states_at_fermi_level_per_eV_per_atom": 0.56, "unenhanced_sommerfeld_coefficient_mJ_per_K2_per_mol_of_atoms": 1.32, "density_g_per_cm3": 6.99, "volume_Å3_per_atom": 18.3, "magnetic_order": "ferromagnetic", "kind_of_order_is_decided_in_this_method": false, "net_moment_μB_per_formula_unit": 0.58, "dimensions_of_bonding": 3, "is_polar": false, "nearest_neighbours_Å": {"Ni–Ga": 2.4, "Ba–Ga": 3.27}, "neighbours": {"Ba": "8 Ga (4 at 3.27, 2 at 3.40 and 2 at 3.77 Å), 10 Ni (4 at 3.32, 2 at 3.39 and 4 at 3.50 Å) and 1 Ba at 3.90 Å", "Ni1": "4 Ga at 2.47 Å, 4 Ni at 2.91 Å and 4 Ba at 3.39 Å", "Ni2": "4 Ga at 2.40 Å, 4 Ni (2 at 2.78 and 2 at 2.91 Å) and 4 Ba at 3.50 Å", "Ni3": "4 Ga at 2.40 Å, 2 Ni at 2.78 Å and 4 Ba at 3.32 Å", "Ga": "5 Ni (4 at 2.40 and 1 at 2.47 Å), 4 Ga (2 at 3.25, 1 at 3.44 and 1 at 3.53 Å) and 4 Ba (2 at 3.27, 1 at 3.40 and 1 at 3.77 Å)"}, "lowest_mixture_of_other_formulas": [{"formula": "BaNi2Ga3", "space_group": "Cmcm", "share_of_atoms": 0.455, "formation_energy_eV_per_atom": -0.483, "structure_is_by_analogy": true}, {"formula": "BaNi2Ga", "space_group": "R-3m", "share_of_atoms": 0.424, "formation_energy_eV_per_atom": -0.313, "structure_is_from": "OQMD"}, {"formula": "Ni3Ga", "space_group": "Pm-3m", "share_of_atoms": 0.121, "formation_energy_eV_per_atom": -0.278, "structure_is_from": "the Materials Project"}], "energy_above_that_mixture_meV_per_atom": 75}, "structure": {"cell": {"a": 5.558, "b": 10.243, "c": 14.145}, "sites": [["Ba", "8i", 0, 0, 0.3623], ["Ni", "4a", 0, 0, 0], ["Ni", "8e", 0.25, 0.25, 0], ["Ni", "8f", 0.25, 0.25, 0.25], ["Ga", "16m", 0, 0.1681, 0.1249]], "relaxed_in": "r²SCAN", "before_relaxation": {"source": "a guess, made by putting other elements into a known structure and scaling its cell", "space_group": "Fmmm", "cell": {"a": 5.533, "b": 9.801, "c": 14.596}, "sites": [["Ba", "8i", 0, 0, 0.3649], ["Ni", "4a", 0, 0, 0], ["Ni", "8e", 0.25, 0.25, 0], ["Ni", "8f", 0.25, 0.25, 0.25], ["Ga", "16m", 0, 0.1625, 0.1275]]}}, "notes_on_the_results": {"notes": ["The magnetic order is undecided, since the lowest states are too close to rank with confidence. DFT often gives a metal weak moments that the real one lacks, so this one's may not be real."]}, "run_times": {"relaxation_and_ground_state": ["The learned potential PET-OMat, first guess at the structure, which DFT may not use (11 atoms): 14 s on 4 vCPUs (Intel Xeon).", "r²SCAN single point, 4 runs (11 atoms): from 16 s (160 k-points, light settings) to 35 s (160 k-points, spin-polarised, light settings) on 4 vCPUs (Intel Xeon), summing to 1.7 min.", "r²SCAN single point, 9 runs (spin-polarised): from 12 s (11 atoms, 160 k-points, light settings) to 46 s (22 atoms, 80 k-points, light settings) on 16 vCPUs (AMD EPYC), summing to 4.4 min.", "r²SCAN relaxation (11 atoms, 240 k-points, spin-polarised, 6 steps): 36 s on 16 vCPUs (AMD EPYC).", "r²SCAN single point with band energies (11 atoms, 480 k-points, bands at 195 k-points, spin-polarised): 30 s on 16 vCPUs (AMD EPYC).", "Together these used 96 vCPU-minutes."]}}